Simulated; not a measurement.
{"formula": "C18H14O4", "space_group": "P-1", "property": "refractive index and optical absorption", "method": {"name": "r²SCAN+rVV10 by independent particles, moved to HSE06's gap, without excitons, local fields, phonons or spin–orbit coupling", "program": "dft", "known_error": "In our tests on three crystals of molecules or rare-gas atoms the refractive index was 6 to 9% too high, partly because their relaxed cells are denser than the measured ones."}, "notes": ["Local fields, which are strong in a molecule or a molecular ion, would lower the index most along its bonds, and can halve the birefringence, though they hardly changed a carbonate's.", "The onsets rest on HSE06's gap, which is too narrow in such crystals, and leave out excitons, which lower a real edge and so take back much of that error, or reverse it. In our two tests, that gap lay 0.3 and 0.4 eV above the measured edge of absorption.", "Coordinates of k are in the reciprocal axes of the conventional cell."], "caution": "The crystal's structure or ground state is in some doubt; see the notes after the results.", "values": {"refractive_index_at_long_wavelengths": 1.83, "electronic_permittivity": 3.36, "refractive_index_at_589_nm": 1.91, "refractive_index_at_589_nm_by_polarisation": {"at 37° from c": 1.55, "at 28° from b": 2.01, "at 32° from a": 2.13}, "birefringence_at_long_wavelengths": 0.482, "birefringence_at_589_nm": 0.581, "abbe_number": 12, "onset_of_direct_absorption_at_1_per_μm_eV": 3.17, "onset_above_band_gap_eV": 0.41, "onset_of_direct_absorption_at_10_per_μm_eV": 3.34, "direct_absorption_at_589_nm_per_μm": 0, "efficiency_of_an_ideal_solar_cell_0.5_μm_thick_by_direct_absorption_percent": 3.3}, "structure": {"cell": {"a": 5.651, "b": 6.655, "c": 17.713, "alpha": 91.24, "beta": 83.8, "gamma": 78.8}, "sites": [["C", "2i", 0.0133, 0.3091, 0.1851], ["C", "2i", 0.0408, 0.1196, 0.2272], ["C", "2i", 0.0635, 0.1038, 0.695], ["C", "2i", 0.1, 0.4007, 0.6186], ["C", "2i", 0.1051, 0.212, 0.4261], ["C", "2i", 0.1362, 0.7025, 0.5489], ["C", "2i", 0.1295, 0.1524, 0.0528], ["C", "2i", 0.1426, 0.5118, 0.3549], ["C", "2i", 0.1712, 0.8152, 0.2756], ["C", "2i", 0.2037, 0.2831, 0.1148], ["C", "2i", 0.2167, 0.1946, 0.6405], ["C", "2i", 0.2181, 0.4952, 0.0856], ["C", "2i", 0.2374, 0.509, 0.5712], ["C", "2i", 0.2409, 0.962, 0.2241], ["C", "2i", 0.2435, 0.3179, 0.3778], ["C", "2i", 0.2938, 0.6158, 0.3], ["C", "2i", 0.4516, 0.1791, 0.1378], ["C", "2i", 0.4593, 0.9722, 0.1724], ["H", "2i", 0.0423, 0.7708, 0.9655], ["H", "2i", 0.0359, 0.4354, 0.2227], ["H", "2i", 0.0364, 0.5821, 0.0796], ["H", "2i", 0.1063, 0.002, 0.0725], ["H", "2i", 0.1702, 0.6452, 0.8305], ["H", "2i", 0.1883, 0.0617, 0.443], ["H", "2i", 0.2466, 0.7865, 0.5127], ["H", "2i", 0.2652, 0.1302, 0.0029], ["H", "2i", 0.3016, 0.5825, 0.1246], ["H", "2i", 0.3264, 0.4814, 0.0301], ["H", "2i", 0.4248, 0.4389, 0.5531], ["H", "2i", 0.4297, 0.2495, 0.3572], ["H", "2i", 0.4078, 0.8389, 0.9106], ["H", "2i", 0.5007, 0.2783, 0.1815], ["O", "2i", 0.144, 0.919, 0.724], ["O", "2i", 0.3668, 0.169, 0.8411], ["O", "2i", 0.4225, 0.1089, 0.6146], ["O", "2i", 0.502, 0.5351, 0.2759]], "relaxed_in": "r²SCAN+rVV10", "starting_structure": "a measured one from the Crystallography Open Database"}, "ground_state": {"method": "r²SCAN+rVV10", "program": "dft", "energy_above_hull_meV_per_atom": 213, "magnetic_order": "none"}, "notes_on_the_results": {"notes": ["Every transition is moved up by 1.04 eV, which makes the least direct gap 2.82 eV, as in HSE06. The band gap in HSE06 is 2.76 eV, and without phonons nothing is absorbed between the two.", "The transition across r²SCAN+rVV10's least direct gap, at the zone-boundary point k = (0.5, 0, 0.5), is forbidden or nearly so: its Kane energy 2|p|²/m is under 0.01 eV. The first transition at that point whose mean Kane energy is 1 eV or more lies 1.93 eV higher.", "Direct absorption that is under 1 per μm, but can still matter in a thick piece, begins at the least direct gap of 2.82 eV.", "Some polarisation reaches 1 per μm at 3.15 eV, and at 3.46 eV all of them do, a spread of 0.32 eV. The first polarisation lies at 44° from c and the last at 32° from c, 73° apart.", "Up to 10 eV, the mean ε₂, smoothed by 0.1 eV, has 5 peaks, of which the lowest in energy and the most prominent are 2.4 at 4.0 eV, 3.0 at 4.9 eV, 2.8 at 5.5 eV and 2.1 at 6.6 eV.", "Sunlight (AM1.5G) offers 3.4 mA/cm² above the band gap of 2.76 eV, of which a film 500 nm thick on a mirror, with no reflection at its front, absorbs 1.5 by direct transitions. With only the radiative loss of a perfect absorber with that gap, a film's efficiency would be 3.3%.", "The remaining notes are on the crystal's structure and ground state.", "Its volume ends 7% smaller than in the measured structure from which it began. The calculation leaves out thermal and zero-point expansion.", "In our tests on crystals of molecules, so narrow a gap in r²SCAN+rVV10 was typically 25 to 40% narrower than HSE06's, which may itself be too narrow."]}, "run_times": {"this_property": ["HSE06 single point with band energies (72 atoms, 16 k-points, bands at 5 k-points): 48 s on 32 vCPUs (Intel Xeon).", "r²SCAN+rVV10 single point with independent-particle optics (72 atoms, 30 k-points, 274 bands, k·p interpolation between the k-points): 90 s on 16 vCPUs (Intel Xeon).", "r²SCAN+rVV10 single point with independent-particle optics (72 atoms, 30 k-points, 1 k-point for the optics, 91 empty bands): 61 s on 16 vCPUs (Intel Xeon).", "Together these used 66 vCPU-minutes."]}}